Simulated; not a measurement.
{"material": "amorphous Ge₀.₆Si₀.₄O₂ on Si", "family": "amorphous insulators on silicon, germanium and other cubic channels", "design": {"channel": "Si", "host": "Ge", "guest": "Si", "share": 0.4, "nitrogen": 0}, "what": "one periodic stack of amorphous Ge₀.₆Si₀.₄O₂ and Si(001), with two interfaces", "formula": "Ge25O100Si105", "method": "A stack is periodic, with two abrupt interfaces on Si(001), and has no native oxide, interlayer, hydrogen or fixed charge. The insulator has just enough extra anions to take the electrons of the faces' cut bonds. The insulator was melted and quenched between the faces by the learned potential PET-MAD, with every mass set to 25 u, under restraints that keep the channel whole, its back bonds free of anions, the anions apart and the film unpolarised. Then r²SCAN relaxed it for up to about eight steps at one k-point, with the channel's inner planes held, and lined up the two sides by the potentials at their atoms. The insulator's edges are medians over 6 cells of the glass alone, which PET-MAD quenched and r²SCAN relaxed. They are from PBE0 with 1/ε∞ of exact exchange, in one snapshot of PET-MAD's zero-point and 300 K vibrations. The channel's edges are HSE06's at r²SCAN's lattice, with the valence edge raised as spin–orbit coupling raises r²SCAN's. The code is our DFT code, but for the channel's lattice and spin–orbit shift and the glass's ε∞, which are VASP's.", "check_against_measurements": {"summary": "This method failed its check, against internal photoemission from one group on 12 channels and photoemission from seven groups on silicon. Between channels, a change in the insulator's conduction edge over the channel's valence edge was 0.68 eV off (root mean square), where 0.5 was allowed and predicting no change gives 0.70. A change of insulator was 0.69 eV off for electrons, against 0.64, and 0.87 for holes, against 0.92. Without silica, both were about twice as far off as predicting no change. Against internal photoemission, the conduction edges of insulators other than silica lay 0.5 eV too low on silicon, on average, and 0.5 eV too high on germanium. Barriers for holes were 0.7 eV too high on average, and Al₂O₃'s and HfO₂'s on silicon 0.9 to 2.3 eV too high. Nine of the alloy channels weren't compared, SiGe among them. The channel's gap, which the barrier for electrons subtracts, is unchecked, as are the density, the permittivity and the bonds.", "properties": {}}, "caveats": ["The potential feels no long-range field, and it sets where the ions near the interface end up, and so the interface's dipole. Melting eight pairs again in r²SCAN moved their mean barriers by up to 0.7 eV, and the standard errors leave that out.", "A stack has a gap if r²SCAN gives it over 0.3 eV at its one k-point. The others are averaged in, and the mean is unsound if they are the majority.", "By our own rule, a cell is partly crystallised if its cations' strongest Bragg peak is over half a perfect crystal's. Glassy ones have 0.15 to 0.4 of it, and some lie between.", "The hybrid's gaps of these glasses can miss those of real films by about 2 eV either way. Silica's is 9.9 eV against a measured 8.9 (Afanas'ev and Stesmans, 2000)."], "this_stack": {"electron_barrier_ev": null, "hole_barrier_ev": null, "r2scan_gap_at_one_k_point_ev": 0.076}, "mean_of_all_stacks": {"electron_barrier_ev": null, "hole_barrier_ev": null, "percent_with_a_gap": 0.0}, "partly_crystallised": false, "strongest_bragg_peak_of_the_cations": 0.198, "mean_atom_of_the_channel_faces": {"bonds_to_insulator_anions": 2.125, "bonds_to_insulator_cations": 0.0, "bonds_along_the_face": 0.0, "share_with_under_four_bonds": 0.0}, "largest_force_left_ev_angstrom": 0.124, "quench_ps": 13.8, "structure_from_learned_potential": {"lattice_angstrom": [[10.88, 0.0, 0.0], [0.0, 10.88, 0.0], [0.0, 0.0, 32.519]], "sites_fractional": [["Si", 0.9951, 0.968, 0.4165], ["Si", 0.274, 0.2622, 0.4178], ["Si", 0.0273, 0.5053, 0.4179], ["Si", 0.2216, 0.7188, 0.4107], ["Si", 0.5375, 0.0422, 0.4142], ["Si", 0.7597, 0.191, 0.4318], ["Si", 0.4645, 0.4839, 0.4184], ["Si", 0.7784, 0.7723, 0.4214], ["Si", 0.1308, 0.368, 0.3757], ["Si", 0.3733, 0.1193, 0.376], ["Si", 0.1198, 0.8627, 0.371], ["Si", 0.3745, 0.6217, 0.3722], ["Si", 0.6055, 0.3864, 0.3747], ["Si", 0.8856, 0.1206, 0.3783], ["Si", 0.6362, 0.8804, 0.3781], ["Si", 0.8743, 0.6181, 0.3805], ["Si", 0.0005, 0.2488, 0.3352], ["Si", 0.2479, 0.9959, 0.3343], ["Si", 0.9902, 0.7401, 0.3332], ["Si", 0.2487, 0.4964, 0.3327], ["Si", 0.4952, 0.2485, 0.3339], ["Si", 0.7554, 0.0033, 0.3346], ["Si", 0.505, 0.7554, 0.3358], ["Si", 0.7494, 0.4989, 0.3366], ["Si", 0.125, 0.125, 0.2927], ["Si", 0.375, 0.375, 0.2927], ["Si", 0.125, 0.625, 0.2927], ["Si", 0.375, 0.875, 0.2927], ["Si", 0.625, 0.125, 0.2927], ["Si", 0.875, 0.375, 0.2927], ["Si", 0.625, 0.625, 0.2927], ["Si", 0.875, 0.875, 0.2927], ["Si", 0.0, 0.0, 0.2509], ["Si", 0.25, 0.25, 0.2509], ["Si", 0.0, 0.5, 0.2509], ["Si", 0.25, 0.75, 0.2509], ["Si", 0.5, 0.0, 0.2509], ["Si", 0.75, 0.25, 0.2509], ["Si", 0.5, 0.5, 0.2509], ["Si", 0.75, 0.75, 0.2509], ["Si", 0.125, 0.375, 0.2091], ["Si", 0.375, 0.125, 0.2091], ["Si", 0.125, 0.875, 0.2091], ["Si", 0.375, 0.625, 0.2091], ["Si", 0.625, 0.375, 0.2091], ["Si", 0.875, 0.125, 0.2091], ["Si", 0.625, 0.875, 0.2091], ["Si", 0.875, 0.625, 0.2091], ["Si", 0.0, 0.25, 0.1673], ["Si", 0.25, 0.0, 0.1673], ["Si", 0.0, 0.75, 0.1673], ["Si", 0.25, 0.5, 0.1673], ["Si", 0.5, 0.25, 0.1673], ["Si", 0.75, 0.0, 0.1673], ["Si", 0.5, 0.75, 0.1673], ["Si", 0.75, 0.5, 0.1673], ["Si", 0.125, 0.125, 0.1255], ["Si", 0.375, 0.375, 0.1255], ["Si", 0.125, 0.625, 0.1255], ["Si", 0.375, 0.875, 0.1255], ["Si", 0.625, 0.125, 0.1255], ["Si", 0.875, 0.375, 0.1255], ["Si", 0.625, 0.625, 0.1255], ["Si", 0.875, 0.875, 0.1255], ["Si", 0.9995, 0.9989, 0.0841], ["Si", 0.2524, 0.2495, 0.0834], ["Si", 0.0007, 0.5013, 0.0828], ["Si", 0.2502, 0.7516, 0.0829], ["Si", 0.51, 0.9928, 0.0842], ["Si", 0.7415, 0.2575, 0.084], ["Si", 0.4983, 0.5054, 0.0799], ["Si", 0.7511, 0.7513, 0.0815], ["Si", 0.1249, 0.3714, 0.0414], ["Si", 0.3872, 0.1234, 0.0457], ["Si", 0.123, 0.8755, 0.0414], ["Si", 0.3763, 0.6388, 0.0372], ["Si", 0.6214, 0.3791, 0.0368], ["Si", 0.8714, 0.129, 0.0471], ["Si", 0.6319, 0.877, 0.0386], ["Si", 0.883, 0.6332, 0.039], ["Si", 0.9774, 0.2606, 0.0028], ["Si", 0.2687, 0.9923, 0.0068], ["Si", 0.0268, 0.7389, 0.9936], ["Si", 0.2213, 0.522, 0.0017], ["Si", 0.5167, 0.2208, 0.9974], ["Si", 0.7403, 0.0309, 0.0005], ["Si", 0.4228, 0.7642, 0.9751], ["Si", 0.7839, 0.4806, 0.0009], ["Ge", 0.6925, 0.355, 0.7913], ["O", 0.5297, 0.0012, 0.4625], ["O", 0.0255, 0.5529, 0.7998], ["O", 0.4336, 0.2513, 0.8702], ["O", 0.2812, 0.7991, 0.4475], ["Si", 0.0459, 0.8658, 0.9061], ["O", 0.6505, 0.2728, 0.599], ["O", 0.7725, 0.0745, 0.4629], ["O", 0.3966, 0.4963, 0.8871], ["O", 0.2438, 0.2074, 0.4632], ["O", 0.7855, 0.2325, 0.8104], ["Ge", 0.2442, 0.035, 0.789], ["Ge", 0.174, 0.4021, 0.6303], ["O", 0.2123, 0.8357, 0.7262], ["O", 0.582, 0.0828, 0.692], ["O", 0.1212, 0.1271, 0.534], ["O", 0.0373, 0.8101, 0.7863], ["O", 0.882, 0.3712, 0.9915], ["Ge", 0.7492, 0.6131, 0.6677], ["O", 0.5309, 0.343, 0.6771], ["Si", 0.4475, 0.1543, 0.9079], ["O", 0.3482, 0.9626, 0.6713], ["O", 0.6681, 0.8676, 0.8808], ["O", 0.9764, 0.8636, 0.7102], ["O", 0.518, 0.5209, 0.9567], ["O", 0.4859, 0.5596, 0.4604], ["O", 0.5608, 0.8639, 0.6537], ["Si", 0.6745, 0.0137, 0.8723], ["O", 0.0804, 0.0246, 0.4528], ["O", 0.4291, 0.3999, 0.6117], ["Ge", 0.6566, 0.751, 0.513], ["O", 0.9208, 0.997, 0.5242], ["O", 0.2719, 0.3399, 0.6677], ["O", 0.0172, 0.361, 0.6351], ["Si", 0.8866, 0.3685, 0.4888], ["O", 0.9964, 0.8042, 0.9486], ["O", 0.413, 0.2339, 0.554], ["O", 0.8211, 0.02, 0.9585], ["O", 0.2616, 0.9153, 0.8235], ["O", 0.2817, 0.4549, 0.9608], ["O", 0.7559, 0.5375, 0.955], ["Ge", 0.2853, 0.8026, 0.8599], ["O", 0.0066, 0.187, 0.9601], ["O", 0.6889, 0.6397, 0.5503], ["O", 0.4409, 0.7939, 0.8709], ["Si", 0.3661, 0.3697, 0.5677], ["Ge", 0.418, 0.6025, 0.5075], ["O", 0.9701, 0.83, 0.8654], ["Ge", 0.6814, 0.1841, 0.7164], ["O", 0.8281, 0.7209, 0.811], ["O", 0.4964, 0.7407, 0.5152], ["O", 0.2728, 0.6673, 0.5169], ["Ge", 0.8929, 0.1263, 0.9235], ["O", 0.3466, 0.6766, 0.9418], ["Ge", 0.6533, 0.031, 0.4967], ["O", 0.1905, 0.838, 0.9019], ["O", 0.7713, 0.0874, 0.7471], ["Ge", 0.8658, 0.5639, 0.8075], ["O", 0.6343, 0.1581, 0.5271], ["O", 0.9301, 0.5828, 0.5959], ["Si", 0.638, 0.5251, 0.9261], ["O", 0.0547, 0.4893, 0.8835], ["Ge", 0.5066, 0.0197, 0.6498], ["O", 0.4531, 0.2302, 0.9515], ["Si", 0.3432, 0.9055, 0.7194], ["O", 0.8898, 0.5491, 0.6858], ["O", 0.1022, 0.8431, 0.5183], ["Si", 0.9751, 0.8667, 0.5423], ["O", 0.849, 0.4774, 0.5193], ["O", 0.2076, 0.0936, 0.9761], ["O", 0.5479, 0.0269, 0.5966], ["O", 0.2315, 0.6656, 0.8395], ["O", 0.7086, 0.4969, 0.6323], ["Ge", 0.5063, 0.3926, 0.8662], ["O", 0.3691, 0.3736, 0.4281], ["Si", 0.0793, 0.8823, 0.745], ["Ge", 0.1829, 0.1127, 0.9242], ["O", 0.0173, 0.2819, 0.8339], ["O", 0.615, 0.6517, 0.6939], ["O", 0.257, 0.1735, 0.8134], ["Si", 0.3826, 0.5326, 0.9351], ["O", 0.5712, 0.0767, 0.9011], ["O", 0.7803, 0.3212, 0.456], ["Ge", 0.1762, 0.2754, 0.8434], ["O", 0.6227, 0.6385, 0.8941], ["O", 0.3483, 0.8918, 0.9807], ["O", 0.6175, 0.1769, 0.4145], ["O", 0.3285, 0.0634, 0.9054], ["Ge", 0.6661, 0.3475, 0.6461], ["O", 0.1704, 0.2506, 0.8976], ["Ge", 0.1367, 0.5388, 0.839], ["O", 0.237, 0.4162, 0.8276], ["Si", 0.9723, 0.0171, 0.6204], ["O", 0.544, 0.7996, 0.9475], ["O", 0.8687, 0.2817, 0.9066], ["O", 0.7768, 0.4823, 0.7714], ["O", 0.811, 0.752, 0.6487], ["Si", 0.773, 0.0846, 0.7973], ["O", 0.6313, 0.3979, 0.9004], ["O", 0.2193, 0.3747, 0.5785], ["Ge", 0.2472, 0.0026, 0.6226], ["O", 0.7116, 0.8601, 0.7174], ["Ge", 0.8375, 0.8731, 0.6841], ["O", 0.0449, 0.0226, 0.9089], ["O", 0.7139, 0.7203, 0.4632], ["O", 0.613, 0.2867, 0.7506], ["O", 0.4141, 0.4665, 0.534], ["Ge", 0.5519, 0.1715, 0.5733], ["O", 0.1401, 0.5585, 0.6428], ["O", 0.119, 0.6225, 0.9853], ["O", 0.9929, 0.4261, 0.4591], ["O", 0.3572, 0.0196, 0.7512], ["O", 0.6321, 0.1287, 0.9895], ["O", 0.5649, 0.4181, 0.8178], ["Ge", 0.9404, 0.3743, 0.871], ["O", 0.6514, 0.0409, 0.8235], ["O", 0.9446, 0.1322, 0.5894], ["O", 0.4609, 0.8156, 0.725], ["Si", 0.9724, 0.1302, 0.5405], ["O", 0.8572, 0.9999, 0.6515], ["O", 0.1016, 0.0367, 0.6452], ["O", 0.4079, 0.164, 0.638], ["Ge", 0.2485, 0.8186, 0.5], ["Ge", 0.1895, 0.0783, 0.4887], ["O", 0.127, 0.6146, 0.4294], ["O", 0.3034, 0.9718, 0.5029], ["O", 0.1065, 0.0233, 0.7605], ["Ge", 0.9811, 0.5196, 0.6427], ["Si", 0.5648, 0.776, 0.8982], ["O", 0.8259, 0.4711, 0.8504], ["Si", 0.9233, 0.8365, 0.8174], ["O", 0.8715, 0.9726, 0.8064], ["O", 0.895, 0.7452, 0.5311], ["Si", 0.5855, 0.7996, 0.698], ["O", 0.6864, 0.9026, 0.5256], ["O", 0.8121, 0.063, 0.8812], ["O", 0.8938, 0.8653, 0.4321], ["Si", 0.4092, 0.3082, 0.6515], ["Ge", 0.8456, 0.6035, 0.5525], ["O", 0.7657, 0.2668, 0.6788], ["O", 0.9922, 0.8934, 0.5912], ["O", 0.9238, 0.2471, 0.5147]]}, "structure_after_r2scan": {"lattice_angstrom": [[10.88, 0.0, 0.0], [0.0, 10.88, 0.0], [0.0, 0.0, 32.519]], "sites_fractional": [["Si", 0.9934, 0.9671, 0.4174], ["Si", 0.2726, 0.2617, 0.4188], ["Si", 0.0273, 0.5067, 0.4184], ["Si", 0.2193, 0.7187, 0.4114], ["Si", 0.5357, 0.0409, 0.4152], ["Si", 0.7596, 0.1881, 0.4326], ["Si", 0.4636, 0.481, 0.4194], ["Si", 0.7774, 0.7745, 0.4209], ["Si", 0.1301, 0.3684, 0.3766], ["Si", 0.372, 0.1195, 0.3769], ["Si", 0.1195, 0.8639, 0.3714], ["Si", 0.3743, 0.6218, 0.3736], ["Si", 0.6069, 0.3888, 0.3746], ["Si", 0.8852, 0.1203, 0.3786], ["Si", 0.6344, 0.8812, 0.3785], ["Si", 0.8734, 0.6185, 0.3812], ["Si", 0.0008, 0.2493, 0.3354], ["Si", 0.248, 0.9965, 0.3344], ["Si", 0.9901, 0.7402, 0.3335], ["Si", 0.249, 0.496, 0.3333], ["Si", 0.4959, 0.2485, 0.3347], ["Si", 0.7546, 0.0028, 0.3349], ["Si", 0.5048, 0.7543, 0.3361], ["Si", 0.7496, 0.5002, 0.3364], ["Si", 0.125, 0.125, 0.2927], ["Si", 0.375, 0.375, 0.2927], ["Si", 0.125, 0.625, 0.2927], ["Si", 0.375, 0.875, 0.2927], ["Si", 0.625, 0.125, 0.2927], ["Si", 0.875, 0.375, 0.2927], ["Si", 0.625, 0.625, 0.2927], ["Si", 0.875, 0.875, 0.2927], ["Si", 0.0, 0.0, 0.2509], ["Si", 0.25, 0.25, 0.2509], ["Si", 0.0, 0.5, 0.2509], ["Si", 0.25, 0.75, 0.2509], ["Si", 0.5, 0.0, 0.2509], ["Si", 0.75, 0.25, 0.2509], ["Si", 0.5, 0.5, 0.2509], ["Si", 0.75, 0.75, 0.2509], ["Si", 0.125, 0.375, 0.2091], ["Si", 0.375, 0.125, 0.2091], ["Si", 0.125, 0.875, 0.2091], ["Si", 0.375, 0.625, 0.2091], ["Si", 0.625, 0.375, 0.2091], ["Si", 0.875, 0.125, 0.2091], ["Si", 0.625, 0.875, 0.2091], ["Si", 0.875, 0.625, 0.2091], ["Si", 0.0, 0.25, 0.1673], ["Si", 0.25, 0.0, 0.1673], ["Si", 0.0, 0.75, 0.1673], ["Si", 0.25, 0.5, 0.1673], ["Si", 0.5, 0.25, 0.1673], ["Si", 0.75, 0.0, 0.1673], ["Si", 0.5, 0.75, 0.1673], ["Si", 0.75, 0.5, 0.1673], ["Si", 0.125, 0.125, 0.1255], ["Si", 0.375, 0.375, 0.1255], ["Si", 0.125, 0.625, 0.1255], ["Si", 0.375, 0.875, 0.1255], ["Si", 0.625, 0.125, 0.1255], ["Si", 0.875, 0.375, 0.1255], ["Si", 0.625, 0.625, 0.1255], ["Si", 0.875, 0.875, 0.1255], ["Si", 0.9983, 0.9997, 0.0849], ["Si", 0.2519, 0.2491, 0.0844], ["Si", 0.9992, 0.5013, 0.0835], ["Si", 0.2488, 0.7516, 0.0838], ["Si", 0.512, 0.9906, 0.0846], ["Si", 0.7406, 0.2578, 0.0846], ["Si", 0.4975, 0.5053, 0.0805], ["Si", 0.7472, 0.7542, 0.082], ["Si", 0.1231, 0.3691, 0.0429], ["Si", 0.3848, 0.1207, 0.0477], ["Si", 0.1187, 0.8734, 0.0428], ["Si", 0.3728, 0.6365, 0.0387], ["Si", 0.6177, 0.377, 0.0373], ["Si", 0.8692, 0.1281, 0.0481], ["Si", 0.6198, 0.8652, 0.0369], ["Si", 0.877, 0.6323, 0.0406], ["Si", 0.9752, 0.2605, 0.005], ["Si", 0.2665, 0.9884, 0.0096], ["Si", 0.0212, 0.7354, 0.9965], ["Si", 0.2168, 0.5216, 0.0048], ["Si", 0.5139, 0.2156, 0.9996], ["Si", 0.7351, 0.0256, 0.0045], ["Si", 0.4229, 0.763, 0.9789], ["Si", 0.7809, 0.4784, 0.0026], ["Ge", 0.68, 0.3539, 0.7954], ["O", 0.5267, 0.001, 0.4641], ["O", 0.0137, 0.5518, 0.8046], ["O", 0.4265, 0.2445, 0.8731], ["O", 0.2759, 0.8007, 0.4486], ["Si", 0.037, 0.8636, 0.9093], ["O", 0.6367, 0.2742, 0.6028], ["O", 0.7726, 0.0754, 0.4656], ["O", 0.3873, 0.4912, 0.8908], ["O", 0.2408, 0.2067, 0.4645], ["O", 0.7706, 0.2306, 0.815], ["Ge", 0.2319, 0.03, 0.7925], ["Ge", 0.1557, 0.3993, 0.628], ["O", 0.2053, 0.8307, 0.7307], ["O", 0.5609, 0.0829, 0.6972], ["O", 0.118, 0.1244, 0.5352], ["O", 0.0214, 0.8054, 0.7881], ["O", 0.8815, 0.372, 0.9929], ["Ge", 0.7356, 0.612, 0.6704], ["O", 0.5044, 0.3319, 0.6809], ["Si", 0.4348, 0.1474, 0.911], ["O", 0.3393, 0.9536, 0.6744], ["O", 0.6616, 0.8604, 0.8821], ["O", 0.9726, 0.8609, 0.711], ["O", 0.5117, 0.5182, 0.96], ["O", 0.4886, 0.55, 0.463], ["O", 0.557, 0.8642, 0.6581], ["Si", 0.6617, 0.0074, 0.8752], ["O", 0.0744, 0.0215, 0.4553], ["O", 0.4131, 0.392, 0.6147], ["Ge", 0.6438, 0.753, 0.5107], ["O", 0.9174, 0.9945, 0.5259], ["O", 0.2464, 0.3414, 0.6681], ["O", 0.9999, 0.3554, 0.6332], ["Si", 0.8862, 0.3677, 0.4884], ["O", 0.9878, 0.7996, 0.9513], ["O", 0.4072, 0.2311, 0.556], ["O", 0.8178, 0.014, 0.9622], ["O", 0.2497, 0.9084, 0.8263], ["O", 0.2755, 0.4538, 0.9638], ["O", 0.7503, 0.5354, 0.9568], ["Ge", 0.2763, 0.7994, 0.8641], ["O", 0.0045, 0.1871, 0.9615], ["O", 0.6772, 0.6385, 0.5467], ["O", 0.4326, 0.7932, 0.8736], ["Si", 0.3586, 0.367, 0.5691], ["Ge", 0.4112, 0.5983, 0.5077], ["O", 0.9632, 0.829, 0.868], ["Ge", 0.6633, 0.1841, 0.7205], ["O", 0.8159, 0.7187, 0.8157], ["O", 0.484, 0.7412, 0.5138], ["O", 0.2656, 0.662, 0.5168], ["Ge", 0.8828, 0.1206, 0.9268], ["O", 0.3437, 0.6766, 0.9447], ["Ge", 0.6509, 0.0306, 0.4976], ["O", 0.1818, 0.8366, 0.9057], ["O", 0.7575, 0.0902, 0.7508], ["Ge", 0.8543, 0.5618, 0.8124], ["O", 0.6336, 0.1532, 0.5306], ["O", 0.8833, 0.57, 0.5991], ["Si", 0.6306, 0.5209, 0.9288], ["O", 0.0426, 0.4866, 0.8878], ["Ge", 0.4933, 0.016, 0.6541], ["O", 0.4466, 0.2246, 0.9542], ["Si", 0.3346, 0.9027, 0.723], ["O", 0.8737, 0.5376, 0.6859], ["O", 0.1009, 0.8388, 0.5221], ["Si", 0.9727, 0.8659, 0.5446], ["O", 0.8452, 0.4762, 0.5188], ["O", 0.2002, 0.091, 0.9806], ["O", 0.5366, 0.0308, 0.6016], ["O", 0.2221, 0.6606, 0.845], ["O", 0.6698, 0.5003, 0.6383], ["Ge", 0.4962, 0.3872, 0.8705], ["O", 0.3677, 0.3721, 0.4307], ["Si", 0.0701, 0.8776, 0.7478], ["Ge", 0.167, 0.1161, 0.9295], ["O", 0.0038, 0.2779, 0.8382], ["O", 0.6131, 0.6567, 0.7014], ["O", 0.2427, 0.1676, 0.8173], ["Si", 0.3762, 0.532, 0.9385], ["O", 0.5541, 0.0625, 0.904], ["O", 0.7802, 0.3193, 0.4563], ["Ge", 0.1631, 0.2715, 0.8469], ["O", 0.6122, 0.6319, 0.896], ["O", 0.3473, 0.8914, 0.9827], ["O", 0.6165, 0.1731, 0.417], ["O", 0.3113, 0.0632, 0.9093], ["Ge", 0.64, 0.3475, 0.6504], ["O", 0.1605, 0.2515, 0.9009], ["Ge", 0.1256, 0.5354, 0.8435], ["O", 0.2236, 0.4122, 0.8311], ["Si", 0.9674, 0.0211, 0.6214], ["O", 0.5415, 0.7955, 0.9494], ["O", 0.8568, 0.2767, 0.9106], ["O", 0.7664, 0.4801, 0.7762], ["O", 0.8031, 0.7494, 0.652], ["Si", 0.76, 0.0836, 0.8009], ["O", 0.6217, 0.3915, 0.9045], ["O", 0.2101, 0.3698, 0.5777], ["Ge", 0.2423, 0.0116, 0.6235], ["O", 0.7096, 0.867, 0.7203], ["Ge", 0.8326, 0.8734, 0.6856], ["O", 0.0341, 0.0197, 0.9123], ["O", 0.7101, 0.7227, 0.4625], ["O", 0.5978, 0.2879, 0.7548], ["O", 0.4109, 0.4686, 0.5381], ["Ge", 0.547, 0.1701, 0.5752], ["O", 0.1175, 0.5565, 0.6384], ["O", 0.1151, 0.6212, 0.9876], ["O", 0.9937, 0.4268, 0.4598], ["O", 0.3444, 0.0181, 0.7544], ["O", 0.6295, 0.1249, 0.9911], ["O", 0.5549, 0.4173, 0.8223], ["Ge", 0.9288, 0.371, 0.8756], ["O", 0.6387, 0.0372, 0.8264], ["O", 0.9369, 0.1332, 0.5896], ["O", 0.457, 0.8196, 0.7299], ["Si", 0.9689, 0.1292, 0.5409], ["O", 0.8538, 0.0004, 0.6532], ["O", 0.0963, 0.0495, 0.6456], ["O", 0.3772, 0.1554, 0.643], ["Ge", 0.2448, 0.8157, 0.501], ["Ge", 0.1869, 0.0767, 0.4896], ["O", 0.1255, 0.6159, 0.4314], ["O", 0.2985, 0.9694, 0.5053], ["O", 0.0947, 0.0178, 0.764], ["Ge", 0.9605, 0.5122, 0.6415], ["Si", 0.5576, 0.7705, 0.9002], ["O", 0.8146, 0.4689, 0.8552], ["Si", 0.9112, 0.8349, 0.8206], ["O", 0.8593, 0.9715, 0.8099], ["O", 0.8924, 0.7442, 0.5347], ["Si", 0.5817, 0.804, 0.703], ["O", 0.6781, 0.9008, 0.5269], ["O", 0.7974, 0.0599, 0.8849], ["O", 0.8921, 0.8658, 0.4339], ["Si", 0.3836, 0.3017, 0.6542], ["Ge", 0.8326, 0.6025, 0.5508], ["O", 0.743, 0.2689, 0.6825], ["O", 0.9894, 0.8954, 0.5937], ["O", 0.9241, 0.2477, 0.5151]]}, "definitions": "The barrier for holes is the channel's valence edge less the insulator's, and that for electrons is the insulator's conduction edge less the channel's. By our own rule, the glass's valence edge passes over one filled level for every 20 anions, which in oxides usually puts it 0.2 to 0.7 eV under the highest, and with nitrogen can put it further. Its conduction edge passes over up to as many empty levels that are spread over fewer than ten atoms.", "notes_on_the_results": {"why_null": "Most of this design's stacks have no gap, so charge can cross their interfaces and pin the line-up. The mean barriers are left null, as are those of each stack with no gap."}, "run_times": ["r²SCAN and HSE06 on the channel's crystal in our DFT code (8 atoms): 26 s on 16 vCPUs (Intel Xeon).", "melt, quench and vibrations of the glass with PET-MAD, 6 runs (114 atoms): 2,387 to 2,602 s each on 4 vCPUs (AMD EPYC).", "r²SCAN relaxation of the glass in our DFT code, 6 runs (114 atoms): 89 to 183 s each on 16 vCPUs (AMD EPYC).", "levels of the glass in our DFT code, once with HSE06 and twice with dielectric-dependent PBE0, 6 runs (114 atoms): 333 to 648 s each on 16 vCPUs (AMD EPYC, Intel Xeon).", "melt and quench of the insulator on the channel with PET-MAD, 10 runs (230 atoms): 925 to 3,990 s each on 16 vCPUs (AMD EPYC).", "r²SCAN relaxation of the stack in our DFT code, 10 runs (230 atoms): 112 to 563 s each on 16 vCPUs (AMD EPYC, Intel Xeon)."]}